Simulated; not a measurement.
{"formula": "YScO3", "space_group": "P6_3cm", "property": "point defect", "of": {"defect": "interstitial Y"}, "method": {"name": "r²SCAN supercell at one k-point, searched from several starting structures in PBEsol, corrected for its size, and set against HSE06's band edges", "program": "VASP 6.6.1, with our DFT code for the band edges and the permittivity, and pydefect 0.10.1 for the correction"}, "notes": ["Charges from +3 to +1 were calculated, in a supercell of 90 atoms whose images lie 10.7 Å apart. There, at one mean-value k-point, away from Γ, VASP relaxed eight defect structures with PBEsol, and then, with r²SCAN, the best at each charge that the defect held. A relaxation stops, often at its first step in the second functional, once it is predicted to gain under 4 meV more in the first or 8 meV in the second, and that gain is counted. One that runs out of steps may have up to 50 meV left. The size correction (after Kumagai and Oba) uses a static permittivity of 13.2 to 19.0 by axis.", "The remaining notes are on the crystal's structure and ground state.", "The gap in r²SCAN is typically 20 to 30% too narrow, by our tests."], "caution": "Some of these results are doubtful; see the notes after them.", "values": {"host_band_gap_eV": 4.88, "stable_charges": [3, 2], "further_charges_may_be_stable": true, "transition_levels": [{"charges": "+3/+2", "above_valence_band_eV": null, "below_conduction_band_eV": null}], "formation_energy_with_fermi_level_at_valence_band_top_eV": {"+3": -7.29, "+2": null}, "formation_energy_with_fermi_level_in_mid_gap_eV": 0.02, "growth_for_these_energies": {"favours_the_defect": "most", "chemical_potentials_from_elements_at_0_K_eV": {"Y": -0.05}, "in_equilibrium_with": ["the phases into which the crystal would decompose, in its place", "elemental Sc", "solid Sc₂O₃ from the Materials Project", "solid Y₃ScO₆ (structure by analogy)"]}, "opposite_growth": {"chemical_potentials_from_elements_at_0_K_eV": {"Y": -8.04}, "in_equilibrium_with": ["the phases into which the crystal would decompose, in its place", "O₂ gas at 1000 K and 1 bar", "solid Sc₂O₃ from the Materials Project", "solid Y₃ScO₆ (structure by analogy)"], "adds_to_formation_energy_eV": 7.99}, "unpaired_electrons": {"+3": 0, "+2": 1}}, "structure": {"cell": {"a": 6.168, "c": 12.178}, "sites": [["Y", "2a", 0, 0, 0], ["Y", "4b", "1/3", "2/3", 0.0382], ["Sc", "6c", 0.3337, 0, 0.2726], ["O", "2a", 0, 0, 0.2979], ["O", "4b", "1/3", "2/3", 0.2532], ["O", "6c", 0.3081, 0, 0.105], ["O", "6c", 0.3588, 0, 0.4392]], "relaxed_in": "r²SCAN", "starting_structure": "a calculated one from the Materials Project"}, "ground_state": {"method": "r²SCAN", "program": "our DFT code", "energy_above_hull_meV_per_atom": 24, "magnetic_order": "none"}, "notes_on_the_results": {"notes": ["Aligned by the mean electrostatic potential, HSE06's valence-band top lies 0.72 eV below r²SCAN's, and its conduction-band bottom 0.50 eV above r²SCAN's, whose gap is 3.66 eV with the supercell's settings. Unless it is said below, a deep level stays put while those edges move, so its depth changes by that edge's shift.", "It isn't known whether the defect can turn negative.", "At a charge of +3, it has 6 O at 2.10 to 2.43 Å. At a charge of +2 the defect has the localised electron. It is shared by two Sc, which close from 3.54 to 3.33 Å and hold 37% and 19% of its orbital.", "These energies put the crystal 24 meV per atom above its competing phases of other formulas, which is within the functional's error, so it is taken as level with them, which narrows the chemical potentials' range or fixes them. From its element at 0 K, whatever else that would form, it costs 0.05 eV less.", "The following capture's numbers are only for information, and aren't settled, since the energy of one of its two charges isn't. At a charge of +2 the defect can capture a hole from the valence-band top, which frees 3.46 eV. The atoms then move, by 2.2 amu^½ Å in mass-weighted distance, and give 0.97 eV to phonons, so the emission peaks at 2.49 eV. Of that relaxation, 0.29 eV is the correction for the cell's size, mostly for the ions' polarisation beyond it. The motion and its forces are only those within the cell. By the forces that set off that motion, the phonons' mean energy is 60 meV, and so the Huang–Rhys factor is 16. That makes the band 0.57 eV wide at half its height in the cold, and 0.63 eV at 300 K. The two states' parabolas cross 1.6 eV up, which is the classical barrier to capture without light. Any error in HSE06's gap passes into these energies.", "These further numbers aren't settled. By r²SCAN's own states, at +3, +2 and +1, without the trapped one, (+2/+1) lies 0.25 eV inside the conduction band. A carrier in a wide orbital is counted from its band edge there, and moves with it from r²SCAN to HSE06. The energy of so spread an electron depends on the cell. At its one k-point, the perfect crystal's lowest empty level lies 0.18 eV above the conduction-band bottom.", "At a charge of +2 the electron is loosely trapped. In our tests such ones came out up to 1.1 eV deeper than in HSE06, so that charge's energy and levels aren't settled. Whether a charge more negative than +2 is stable isn't known, since that turns on an energy that this method can't give.", "These numbers aren't settled, and are only for information. With the Fermi level at the valence-band top, the formation energy came out at −3.84 eV at a charge of +2, 0.79 eV or less at +1 and 5.60 eV or less at 0. A bound isn't a run's energy, but that of the next charge with a weakly bound carrier added. A localised carrier's energy is from an orbital of the distorted cell without it, and moves with its band edge from r²SCAN to HSE06. Counted from the valence-band top, the runs put the level (+3/+2) at 3.46 eV.", "O₂ is taken as no richer than at 1000 K and 1 bar, and all else is at 0 K. With the Fermi level less than 2.43 eV above the valence-band top its energy is below zero, so it would form until it had pushed the Fermi level back.", "The size correction reaches 1.5 eV, so the energy at a charge of +3 is less sure. Only its likeliest places were calculated, so a lower one may have been missed. Only the nearest neighbours are listed, so longer bonds may be left out. Where Y has a partly filled d shell, its levels are less sure, since r²SCAN misplaces such a shell. HSE06 often makes so wide a gap too narrow, by a few tenths of an eV or, in the widest, by over 2 eV, so levels may lie further from one edge or both than is given, and one just inside the true gap may be missed. The edges' error also passes into the formation energies of charged states, and of those with a shallow or localised carrier.", "The remaining notes are on the crystal's structure and ground state.", "Another structure of this formula, one from the Materials Project in space group Pnma, lies 9 meV per atom below the crystal."], "on_the_method": {"known_error": "This sort of defect wasn't checked systematically, but donors' levels deeper than 0.1 eV were 0.4 eV from measured ones on average, and anion vacancies' 0.6 eV; formation energies were 0.5 eV off for Schottky and Frenkel pairs, nearly all in halides, and a like calculation of neutral oxygen vacancies was 0.8 eV off."}}, "run_times": {"this_property": ["Our DFT code, r²SCAN single point (30 atoms, 32 k-points): 16 s on 4 vCPUs (AMD EPYC).", "Our DFT code, HSE06 single point with band energies (30 atoms, 18 k-points, bands at 1 k-point): 80 s on 16 vCPUs (AMD EPYC).", "Our DFT code, r²SCAN single point with band energies (30 atoms, 75 k-points, bands at 4 k-points): 20 s on 4 vCPUs (AMD EPYC).", "Our DFT code, r²SCAN DFPT Γ-point phonons, permittivity and Born charges with their ground state (30 atoms, 32 k-points, further k-points of its own for the field's response): 98 s on 16 vCPUs (AMD EPYC).", "pydefect, finite-size charge corrections, 18 runs: 2 to 5 s each on 4 vCPUs (AMD EPYC), summing to 51 s.", "Its runs, timed or not, include those on the perfect crystal, and any on an element, but not those behind its hull of competing phases."]}}